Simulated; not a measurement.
{"formula": "TiRhAl", "space_group": "P-62m", "property": "optical response and colour of a metal", "method": {"name": "r²SCAN", "program": "dft", "known_error": "In our tests on 21 metals, its reflectance near 633 nm missed the measured one by 4 percentage points in the median, but by 19 to 28 in copper, TiN and AuAl₂, and in an earlier test by 38 in VN."}, "notes": ["The spectrum is that of independent particles, without local fields or spin–orbit coupling. The free electrons' damping isn't calculated, but taken as 0.1 eV. The transitions between bands are smeared by 0.1 eV, and their lifetimes, which would smooth peaks and dips, are left out.", "A reflectance is a flat surface's at normal incidence, and the colour is that of its mirror reflection in daylight. They and ε are means over polarisations. The film is free-standing and has that mean ε, and the sunlight is AM1.5G. The sphere is far smaller than the wavelength, and a value for a range is a mean over photon energy. The dip is the lowest clear local minimum from 390 to 750 nm, and its place is only rough.", "The lowest plasmon is taken as the first energy at which ε₁ rises through zero with an ε₂ under 2, or under 5 if that zero is sharp. The strongest peak of energy loss can lie far higher. Over 8 eV ε₁ often grazes zero, so the plasmon can be many eV wide, and another zero could have counted. Its energy hasn't been tested against measurement."], "values": {"unscreened_plasma_energy_of_free_electrons_eV": 1.62, "least_unscreened_plasma_energy_over_polarisations_eV": 1.56, "polarisation_of_plasmon_and_onset": "along c", "lowest_plasmon_eV": 14.42, "interband_onset_eV": null, "reflectance_percent": {"450 nm": 50, "550 nm": 58, "633 nm": 53, "650 nm": 54}, "permittivity_at_633_nm": {"ε1": 7.4, "ε2": 26}, "dip_in_reflectance": {"wavelength_nm": 630, "reflectance_percent": 53}, "interband_ε2": {"0.5 eV": 28, "0.75 eV": 38, "1 eV": 42, "1.25 eV": 35, "1.5 eV": 36, "2 eV": 26, "3 eV": 17, "5 eV": 9.2}, "colour_CIELAB": {"L*": 80, "a*": -6, "b*": 5, "C*": 8}, "sunlight_absorbed_by_an_opaque_piece_percent": 43, "daylight_through_a_10_nm_film_percent": 16, "width_of_hyperbolic_range_eV": 0.0, "absorption_of_a_small_sphere_in_water_um2_per_um3": {"400 to 700 nm": 12, "700 to 1350 nm": 3.4}, "mean_interband_ε2_from_800_to_2500_nm": 37}, "structure": {"cell": {"a": 7.248, "c": 2.96}, "sites": [["Ti", "3f", 0.3841, 0, 0], ["Rh", "1a", 0, 0, 0], ["Rh", "2d", "1/3", "2/3", 0.5], ["Al", "3g", 0.7165, 0, 0.5]], "relaxed_in": "r²SCAN", "starting_structure": "a calculated one from the Open Quantum Materials Database"}, "ground_state": {"method": "r²SCAN", "program": "dft", "energy_above_hull_meV_per_atom": 57, "magnetic_order": "none"}, "notes_on_the_results": {"notes": ["The free electrons' plasma energy is 1.62 eV (1.6 across c and 1.7 along c). The plasmon is given for light polarised along c, where the crystal conducts best. That polarisation's ε₁ first rises through zero at 0.24 eV, but with an ε₂ of 23 that is too damped to count as a plasmon. The lowest zero that is sharp, or has little loss, is the plasmon at 14.42 eV.", "Up to 8 eV, the mean ε₂ of the transitions between bands has a local peak of 44 at 0.9 eV. For light polarised along c, the ε₂ of the transitions between bands is already over 1 at 0.3 eV, the lowest energy that is looked at, so no onset is given. A clear window, in which it stays under 1 just above the plasmon, is looked for only where the plasmon lies under 5 eV.", "At 633 nm, depending on the polarisation, it reflects 57% across c and 47% along c, a contrast of 10 points.", "The absorption of a small sphere of it in water has no strong, clear peak between 0.5 and 5 eV, but rises to 59 μm² per μm³ by 5 eV. The sphere's plasmon needs ε₁ near −3.5 and a small ε₂.", "From 2.21 eV to 2.97 eV, ε₁ is negative for one polarisation and positive for another, and that is the widest of several such stretches. But to count as hyperbolic it has to be larger in size than ε₂ in both, and no such range is 0.05 eV wide. Within that stretch it comes nearest at 2.40 eV, where ε is −8.9 + 27i across c and 7.2 + 22i along c."]}, "run_times": {"this_property": ["r²SCAN single point with independent-particle optics (9 atoms, 540 k-points, 121 bands, k·p interpolation between the k-points): 3.2 min on 4 vCPUs (Intel Xeon)."]}}